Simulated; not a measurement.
{"formula": "Cs3NpCl6", "space_group": "C2/m", "property": "effective masses", "method": {"name": "r²SCAN+rVV10 without spin–orbit coupling or phonons, as the bare bands' conductivity masses, averaged over each edge's carriers at 300 K", "program": "The DFT code and BoltzTraP2 26.3.1"}, "notes": ["A carrier's mass is the harmonic mean over directions.", "The distance to the next band is the least at one k-point, among the states within 0.1 eV of the edge.", "A density-of-states mass is that of one band with both spins which would hold as many carriers.", "The moments are held in their order, which a real crystal may have lost at 300 K. Another order, even of nearly the same energy, can halve or double a heavy mass.", "Values are capped at 50 mₑ. A heavier mass is only rough, and the interpolation's noise can make it far too light.", "In reality an actinide's 5f bands are much changed by spin–orbit coupling and by correlation, which are left out, so the figures for any edge that is made of them are only a rough guide.", "Coordinates of k are in the reciprocal axes of the conventional cell.", "The remaining notes are on the crystal's structure and ground state.", "A partly filled 5f shell has several states in r²SCAN, and a calculation can end in one that is up to 0.1 eV per atom above the lowest, with another gap and another ranking of the magnetic orders.", "The ground state's moments on neptunium are the spins alone, without the orbital moments that spin–orbit coupling brings. The real moments on neptunium, and their order, may be quite different, or they may vanish.", "r²SCAN puts the filled 5f levels of neptunium too high and the empty ones too low, so the real gap may be much wider than r²SCAN's, as it was by 1.5 to 2 eV in our tests of three dioxides.", "r²SCAN+rVV10 can choose the wrong magnetic order, or give one to a crystal that really has none."], "caution": "Some of these results are doubtful; see the notes after them.", "structure": {"cell": {"a": 13.507, "b": 7.786, "c": 8.506, "beta": 120.55}, "sites": [["Cs", "2a", 0, 0, 0], ["Cs", "4i", 0.2354, 0, 0.732], ["Np", "2d", 0, 0.5, 0.5], ["Cl", "4i", 0.289, 0, 0.1814], ["Cl", "8j", 0.0767, 0.2567, 0.3561]], "relaxed_in": "r²SCAN+rVV10", "starting_structure": "a calculated one from the Alexandria database"}, "values": {"electron_mass_mₑ": "over 50", "electron_masses_by_direction_mₑ": {"at 8° from the normal to the bc plane": "over 50", "along b": "over 50", "at 8° from c": "over 50"}, "electron_density_of_states_mass_mₑ": 16, "effective_density_of_conduction_states_at_300_K_per_cm3": 1.7e+21, "conduction_bottom_at": "zone-boundary point k = (1, 0, −0.5)", "distance_to_the_next_conduction_band_of_its_spin_eV": 0.11, "distance_to_the_conduction_bottom_of_the_other_spin_eV": 0.66, "hole_mass_mₑ": "over 50", "hole_masses_by_direction_mₑ": {"at 8° from the normal to the bc plane": "over 50", "along b": "over 50", "at 8° from c": "over 50"}, "hole_density_of_states_mass_mₑ": 16, "effective_density_of_valence_states_at_300_K_per_cm3": 1.6e+21, "valence_top_at": "zone-boundary point k = (0.5, 0.5, −0.5)", "distance_to_the_next_valence_band_of_its_spin_eV": 0.12, "distance_to_the_valence_top_of_the_other_spin_eV": "over 3"}, "ground_state": {"method": "r²SCAN+rVV10", "program": "dft", "energy_above_hull_meV_per_atom": 47, "magnetic_order": "ferromagnetic", "kind_of_order_is_decided_in_this_method": false}, "notes_on_the_results": {"notes": ["Electrons, whose edge lies at the zone-boundary point k = (1, 0, −0.5): 260 mₑ at 8° from the normal to the bc plane, 850 along b and 990 at 8° from c, with a harmonic mean of 500. Their density-of-states mass, that of one band with both spins which would hold as many carriers as all their valleys do, is 16.3 mₑ. At the edge's own wavevector, the next band of its spin lies 0.14 eV higher. Among the states within 0.1 eV of the edge, that vertical distance falls to about 0.11 eV. The other spin's edge lies about 0.66 eV higher.", "Holes, whose edge lies at the zone-boundary point k = (0.5, 0.5, −0.5): 79 mₑ at 8° from the normal to the bc plane, 220 along b and 4500 at 8° from c, with a harmonic mean of 170. Their density-of-states mass, that of one band with both spins which would hold as many carriers as all their valleys do, is 16.2 mₑ. At the edge's own wavevector, the next band of its spin lies 0.13 eV lower. Among the states within 0.1 eV of the edge, that vertical distance falls to about 0.12 eV. The other spin's edge lies about 3.05 eV lower.", "HSE06 puts the conduction bottom at Γ, so the electrons' masses may differ from these.", "HSE06 puts the valence top at Γ, so the holes' masses may differ from these.", "The gap of these bands, 1.89 eV, is well under HSE06's, 3.70, so their edges may be other states than the real ones, or have other shapes.", "The remaining notes are on the crystal's structure and ground state.", "Another structure of this formula, one built by analogy with a form of Cs₃PrCl₆, in space group C2/c, lies 39 meV per atom below the crystal.", "The magnetic order is undecided, since the lowest states are too close to rank with confidence. The spins lie 7.8 Å or more apart and hardly couple, so they would be paramagnetic at all but the lowest temperatures."], "on_the_method": {"known_error": "We have no test on magnets or on bands as narrow as its electrons' and holes', whose masses depend strongly on the functional, and whose real carriers often hop as small polarons."}}, "run_times": {"this_property": ["r²SCAN+rVV10 single point with band energies, 4 runs (10 atoms, 128 k-points, spin-polarised): from 65 s (bands at 40 k-points) to 2.2 min (bands at 320 k-points) on 16 vCPUs (Intel Xeon), summing to 6.0 min.", "BoltzTraP2, band interpolation and Boltzmann transport (10 atoms, 7 bands, 40 irreducible k-points): 5 s on 4 vCPUs (AMD EPYC).", "Together these used 96 vCPU-minutes."]}}